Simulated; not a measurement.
{"formula": "Zr4Ti2Ga3C3", "space_group": "C2/c", "property": "relaxed structure and formation energy", "method": {"name": "r²SCAN", "program": "dft", "known_error": "On alloys and other crystals with few anions or none in our tests, it missed measured formation enthalpies by 0.05 eV per atom and volumes by 1.5% on average. Its competing phases and elements may have used any of our builds. Put on one zero, their energies agreed within 0.13 meV per atom in nine of ten, but about one magnetic run in fifty ended in another state."}, "notes": ["A learned potential took the relaxation's first steps, and DFT finished it. No distortion of lower symmetry was looked for, except any that an order of spins or orbitals brings, so the crystal may be unstable against one.", "The hull is built from a list of measured and predicted phases of these elements, in the same method. Most of those were relaxed by a learned potential and then loosely by DFT, which in a few left the potential's cell as it was.", "In our tests the cohesive energies of 22 transition metals missed by 0.4 eV per atom on average, and a compound carries its elements' errors in proportion.", "The states at the Fermi level are averaged over about 0.1 eV.", "A label such as Zr1 counts that element's sites, in the structure's order.", "Our list of phases has no other structure of this formula, so none was compared."], "structure": {"cell": {"a": 9.765, "b": 5.635, "c": 14.079, "beta": 103.25}, "sites": [["Zr", "8f", 0.1144, 0.0813, 0.0945], ["Zr", "8f", 0.2179, 0.0842, 0.4056], ["Ti", "8f", 0.0583, 0.4156, 0.921], ["Ga", "4e", 0, 0.8639, 0.25], ["Ga", "8f", 0.1402, 0.4432, 0.2498], ["C", "4c", 0.25, 0.25, 0], ["C", "8f", 0.0812, 0.2565, 0.5]], "relaxed_in": "r²SCAN", "before_relaxation": {"source": "a calculated one from the Open Quantum Materials Database", "space_group": "C2/c", "cell": {"a": 9.775, "b": 5.646, "c": 14.205, "beta": 103.31}, "sites": [["Zr", "8f", 0.1148, 0.0812, 0.0936], ["Zr", "8f", 0.2175, 0.0843, 0.4064], ["Ti", "8f", 0.058, 0.4158, 0.9211], ["Ga", "4e", 0, 0.8666, 0.25], ["Ga", "8f", 0.1428, 0.4396, 0.2495], ["C", "4c", 0.25, 0.25, 0], ["C", "8f", 0.0811, 0.2567, 0.5]]}}, "values": {"formation_energy_eV_per_atom": -0.833, "energy_above_hull_meV_per_atom": 38, "cohesive_energy_eV_per_atom": 6.12, "band_gap_eV": 0.0, "states_at_fermi_level_per_eV_per_atom": 0.42, "unenhanced_sommerfeld_coefficient_mJ_per_K2_per_mol_of_atoms": 0.99, "density_g_per_cm3": 6.22, "volume_Å3_per_atom": 15.71, "magnetic_order": "none", "dimensions_of_bonding": 3, "is_polar": false, "nearest_neighbours_Å": {"Ti–C": 2.14, "Zr–C": 2.28, "Ga–Ga": 2.74}, "neighbours": {"Zr1 and Zr2": "3 C at 2.28 to 2.30 Å, 3 Ga at 2.94 to 2.96 Å, 4 Ti at 3.03 to 3.28 Å and 5 Zr at 3.19 to 3.27 Å", "Ti": "3 C (2 at 2.14 and 1 at 2.16 Å), 3 Ga (2 at 2.82 and 1 at 2.83 Å), 1 Ti at 2.88 Å and 8 Zr (2 at 3.03, 4 at 3.25 and 2 at 3.28 Å)", "Ga1 and Ga2": "2 Ga at 2.74 Å, 2 Ti at 2.82 to 2.83 Å and 4 Zr at 2.94 to 2.96 Å", "C1": "2 Ti at 2.16 Å and 4 Zr (2 at 2.28 and 2 at 2.29 Å) [CTi₂Zr₄ octahedron, angles 86 to 94°]", "C2": "2 Ti at 2.14 Å and 4 Zr (2 at 2.29 and 2 at 2.30 Å) [CTi₂Zr₄ octahedron, angles 85 to 96°]"}, "lowest_mixture_of_other_formulas": [{"formula": "Zr4GaC3", "space_group": "P6_3/mmc", "share_of_atoms": 0.37, "formation_energy_eV_per_atom": -0.941, "structure_is_from": "OQMD"}, {"formula": "Ti3GaC2", "space_group": "P6_3/mmc", "share_of_atoms": 0.333, "formation_energy_eV_per_atom": -0.925, "structure_is_by_analogy": true}, {"formula": "ZrGa", "space_group": "I4_1/amd", "share_of_atoms": 0.296, "formation_energy_eV_per_atom": -0.724, "structure_is_from": "the Materials Project"}], "energy_above_that_mixture_meV_per_atom": 38}, "notes_on_the_results": {"notes": ["Through its 3 C, each Zr shares edges with 2 Zr and 1 Ti, and corners with 5 Zr (Zr–C–Zr 90 to 180°) and 4 Ti. Through its 3 C, Ti shares edges with 2 Zr and 1 Ti, and corners with 8 Zr and 1 Ti (Ti–C–Ti 180°). That count leaves out Ga.", "The formation energy is relative to ω-Zr (lower in r²SCAN than its usual form), ω-Ti (lower in r²SCAN than its usual form), α-Ga and graphite.", "No lower state came from starting with parallel or opposed spins."]}, "run_times": {"relaxation_and_ground_state": ["The learned potential PET-MAD, first guess at the structure, which DFT may not use (24 atoms): 15 s on 4 vCPUs (AMD EPYC).", "r²SCAN single point, 13 runs: from 6 s (24 atoms, 120 k-points, light settings) to 94 s (48 atoms, 60 k-points, spin-polarised, light settings) on 16 vCPUs, summing to 8.4 min.", "r²SCAN relaxation (24 atoms, 120 k-points, 5 steps): 35 s on 16 vCPUs (Intel Xeon).", "r²SCAN single point with band energies (24 atoms, 120 k-points, bands at 164 k-points): 56 s on 16 vCPUs (Intel Xeon).", "Together these used 2.7 vCPU-hours."]}}